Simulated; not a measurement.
{"formula": "Cr(N2H5)2(SO4)2", "space_group": "P-1", "property": "lattice thermal conductivity", "of": {"temperature_K": 300}, "method": {"name": "the phonons' Boltzmann equation with three-phonon, four-phonon and isotope scattering but none by spins, and wave-like tunnelling between branches, on forces from r²SCAN+rVV10", "program": "The DFT code, phono3py 4.13 and FourPhonon 1.3, with our own scripts for the force constants", "known_error": "In our tests near 300 K, some in PBEsol, crystals that were too anharmonic for this method or had imaginary modes came out at 0.3 to 4 times the measured value."}, "notes": ["The forces are those of the antiferromagnetic state that was calculated, at 0 K. Heat that the spins carry is left out, and so is their scattering of phonons. That scattering would lower the lattice's part, above all where the spins are disordered. In our test at 300 K, MnF₂, MnO and MnTe, and NiO and Fe₂O₃ with a U, came out at 0.7 to 1.4 times their measured conductivities, but Cr₂O₃ at 3.4 times.", "An element's sites are numbered in the order in which the structure lists them.", "Wavevectors q are in the reciprocal axes of the conventional cell.", "The remaining notes are on the crystal's structure and ground state.", "Without a U, the gap in r²SCAN+rVV10 of a compound with moments on an open d shell can be several times too narrow.", "r²SCAN+rVV10 can choose the wrong magnetic order, or give one to a crystal that really has none."], "caution": "Some of these results are doubtful; see the notes after them.", "values": {"conductivity_W_per_m_K": null}, "structure": {"cell": {"a": 5.473, "b": 5.623, "c": 7.176, "alpha": 92.65, "beta": 103.06, "gamma": 97.25}, "sites": [["Cr", "1a", 0, 0, 0], ["N", "2i", 0.0738, 0.8249, 0.2579], ["N", "2i", 0.2769, 0.6803, 0.279], ["H", "2i", 0.083, 0.2872, 0.7256], ["H", "2i", 0.1238, 0.9413, 0.3784], ["H", "2i", 0.2456, 0.5574, 0.1632], ["H", "2i", 0.2929, 0.5936, 0.4053], ["H", "2i", 0.4442, 0.7954, 0.2866], ["S", "2i", 0.3412, 0.7417, 0.7731], ["O", "2i", 0.1307, 0.7241, 0.8782], ["O", "2i", 0.2938, 0.5212, 0.6413], ["O", "2i", 0.3283, 0.9553, 0.6603], ["O", "2i", 0.4131, 0.2443, 0.0887]], "relaxed_in": "r²SCAN+rVV10", "starting_structure": "a measured one from the Crystallography Open Database"}, "ground_state": {"method": "r²SCAN+rVV10", "program": "dft", "energy_above_hull_meV_per_atom": 143, "magnetic_order": "antiferromagnetic"}, "notes_on_the_results": {"notes": ["The conductivity isn't settled, since the calculation gives its phonons a mean width of 8.5% of their frequencies, which is too wide for the method, whose limit is 8%. That width may be the method's error, since the crystal has stiff bonds, with phonons up to 3434 cm⁻¹, and where such bonds swing, as in a molecular ion, this method can overstate four-phonon scattering. Without four-phonon scattering, whose calculated rates are unsure once they are so high, the mean width would be 2.7%. The fitted force constants give no imaginary phonon.", "Much of the heat would pass by tunnelling between modes, which this method overestimates in a crystal of weakly bound layers, chains or molecules. The solution itself came to 2.00 W/(m K), as a mean over directions. That and the figures below may be far off, and count as no values. In our tests, crystals that were too anharmonic mostly came out at 0.4 to 0.9 times their measured conductivities, but CuI at 4 times. The force constants were fitted to the forces in 70 randomly displaced supercells, with Born charges found by perturbation theory with PBEsol+U, on the crystal as relaxed in that, with a U of 2.8 eV on Cr.", "By direction, the solution came to 1.97 W/(m K) along a, 2.02 along b and 2.05 along c, and its principal values are 1.88, 2.05 and 2.07. The lowest lies 31° from the normal to b and c. The lowest isn't settled, since much of it is tunnelling between modes, which this method overestimates across weakly bound layers or chains. The middle principal value, 2.05, may be too high, since 28% of it is tunnelling between modes, which this method overestimates across weakly bound chains or molecules.", "The heat capacity is 2.18 MJ/(m³ K). In displacements as large as classical thermal motion's, the cubic forces are 14% of the harmonic ones. The strongest bonds set that figure, which says little of a loosely held atom. Over all the modes, most of which carry little heat, the phonons' widths are on average 8.5% of their frequencies, and would be 2.7% without four-phonon scattering. Four-phonon collisions make 31% of the scattering of those that carry the heat.", "Half of the heat is carried by phonons below 55 cm⁻¹, and nine tenths below 121, in a spectrum that reaches 3434 and whose widest gap runs from 1672 to 3061. Half is carried by free paths of over 12 nm, in modes that hold 0.87% of the heat capacity. Half is carried by phonons that are faster than 2.8 km/s, and half by those that live longer than 3.8 ps. These medians follow whichever modes still carry the heat, so more scattering can raise them.", "By frequency, in steps of 25 cm⁻¹ from zero, the shares of the heat are 9, 31, 35, 12, 4, 2, 1, 1 and 1%, with 4% above 225. By branch, counted from the lowest at each wavevector, the first 6 carry 30, 28, 25, 4, 2 and 1%, and the other 69 together 10%.", "These are the 8 modes with the largest shares of the heat on this mesh of 245 wavevectors, each with its number of equivalent wavevectors, its frequency, speed and lifetime, and their joint share: branch 3 at q = (0, 1/7, 0), ×2, 43 cm⁻¹, 4.9 km/s, 10 ps, 5.0%; branch 3 at q = (1/7, 0, 0), ×2, 52 cm⁻¹, 5.6 km/s, 4.9 ps, 3.2%; branch 3 at q = (0, 0, 1/5), ×2, 54 cm⁻¹, 5.3 km/s, 4.7 ps, 3.0%; branch 1 at q = (1/7, 0, 0), ×2, 24 cm⁻¹, 2.6 km/s, 18 ps, 2.6%; branch 2 at q = (1/7, −1/7, 0), ×2, 33 cm⁻¹, 2.9 km/s, 14 ps, 2.4%; branch 2 at q = (0, 0, 1/5), ×2, 21 cm⁻¹, 2.3 km/s, 19 ps, 2.3%; branch 1 at q = (0, 1/7, 0), ×2, 18 cm⁻¹, 2.4 km/s, 20 ps, 2.3%; branch 3 at q = (1/7, 0, −1/5), ×2, 62 cm⁻¹, 4.8 km/s, 4.2 ps, 2.1%. The modes nearest Γ also stand for the longer waves that the mesh misses, so their shares, and those of the lowest frequencies, depend on the mesh. The four-phonon rates are sampled at random, so the lifetime and share of a mode that is scattered mostly that way can be far off.", "It would be 43% higher without four-phonon scattering, the same with one isotope of each element, and the same by relaxation times. Tunnelling between modes gives 33% of it, or 0.66 W/(m K), which is left out of the shares of the heat above. Our own correction for the longest sound waves, which phono3py's mesh samples poorly, gives 13% of the conductivity. In grains of 100 nm, whose walls scatter every phonon, it is 1.79 W/(m K), or 90% as much. That includes 0.66 W/(m K) of tunnelling, which was calculated again with the walls' scattering added to the modes' widths. Of the heat in those grains, tunnelling aside, half is carried below 58 cm⁻¹ and nine tenths below 143, and the lowest three branches carry 80%. Tunnelling isn't calculated again for the mean values without four-phonon scattering and with one isotope of each element, but is held at 0.66 W/(m K).", "By the fitted force constants, the lowest optical mode at Γ is 81 cm⁻¹, with 55% of its kinetic energy on O (17% on O4 and 16% on O3), 25% on S and 16% on N; and the lowest mode of the waves that double the cell, at q = (0, 0, 1/2), is 30 cm⁻¹, moving the atoms mostly along b, with 43% of its kinetic energy on O (14% on O4 and 12% on O1), 21% on S, 19% on Cr and 14% on N. Under 40 cm⁻¹ the fit can be off by tens of cm⁻¹, and can hide a weak instability. A mode can be low because its atoms are heavy, so these shares needn't show which atom is held most loosely.", "At 300 K its phonons are strongly damped. Heat then also shifts their frequencies, which is left out, and can change the value by a third or more. The widths and the four-phonon share may be too high, and the conductivity too low, since the crystal has stiff bonds, with phonons up to 3434 cm⁻¹, and where such bonds swing, as in a molecular ion, this method can overstate four-phonon scattering. Hydrogen's zero-point motion is large, and its effect on the force constants is left out. In our test, r²SCAN gave LiH 1.5 times its measured conductivity, and NaH 3 times a pressed pellet's.", "A separate calculation of its harmonic spectrum, by frozen waves, found no imaginary mode at its own wavevectors."]}, "run_times": {"this_property": ["Drawing of randomly displaced supercells: 10 s on 4 vCPUs (Intel Xeon).", "r²SCAN+rVV10 single point, 74 runs (spin-polarised): from 12 s (150 atoms, 4 k-points) to 2.6 min (250 atoms, 2×2×2 k-mesh) on 16 vCPUs, summing to 73 min.", "PBEsol+U single point, 2 runs (50 atoms, 24 k-points, spin-polarised): 15 to 29 s each on 16 vCPUs (Intel Xeon).", "PBEsol+U search for the lowest filling of the orbitals (50 atoms, 8 k-points, spin-polarised, light settings): 17 s on 4 vCPUs (Intel Xeon).", "PBEsol+U relaxation, 2 runs (50 atoms, spin-polarised): 39 s (96 k-points, 2 steps) and 45 s (24 k-points, 11 steps) on 16 vCPUs (Intel Xeon).", "PBEsol+U single point with band energies, 2 runs (50 atoms, 96 k-points, spin-polarised): 43 s (bands at 46 k-points) and 63 s (bands at 104 k-points) on 16 vCPUs (Intel Xeon).", "PBEsol+U DFPT permittivity and Born charges with their ground state (50 atoms, 40 k-points, further k-points of its own for the field's response, spin-polarised): 61 s on 16 vCPUs (Intel Xeon).", "phono3py and FourPhonon, phonon Boltzmann transport with three-phonon scattering and randomly sampled four-phonon processes, after a fit of force constants to given forces (25 atoms, 245 three-phonon q-points): 20 min on 16 vCPUs (Intel Xeon).", "Together these used 26 vCPU-hours."]}}